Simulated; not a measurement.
{"formula": "ZnS", "space_group": "P6_3mc", "property": "Seebeck coefficient against doping and temperature", "of": {"carriers": "electrons"}, "method": {"name": "Boltzmann equation at a constant relaxation time, on r²SCAN's bands with spin–orbit coupling", "program": "The DFT code and BoltzTraP2 26.3.1", "known_error": "In our only tests with gaps over 1 eV in r²SCAN, on three oxides and TiCoSb, whose gaps reach 2.2 eV, it fell short of all 14 measured coefficients, typically by a third. Our checks add no k-points between the lines that a note describes, so a value can occasionally be off by several times what they show, above all where many bands cross near an edge, as in a supercell."}, "notes": ["Each mass is that of one parabolic band with as many electrons and the same conductivity or Seebeck coefficient.", "The values without an axis are for grains of all orientations side by side.", "While one sign of carrier conducts, the coefficient depends on how the relaxation time changes with energy, and not on its length. The second set of values has scattering in proportion to the density of states, which in doped crystals missed measurements by more, nearly always falling short, and sometimes had the wrong sign.", "The highest power factor is sought among the dopings of 10¹⁷ to 10²¹ per cm³ that give the coefficient the carriers' own sign, and leave the Fermi level within 0.5 eV of the gap.", "Doping only moves the Fermi level in the static crystal's bands, which is crude at 10²¹ per cm³. Phonon drag and polarons are left out, and whether the crystal can be so doped or so heated isn't calculated.", "The remaining notes are on the crystal's structure and ground state.", "The gap in r²SCAN is typically 20 to 30% too narrow, by our tests."], "structure": {"cell": {"a": 3.811, "c": 31.137}, "sites": [["Zn", "2a", 0, 0, 0], ["Zn", "2a", 0, 0, 0.2002], ["Zn", "2b", "1/3", "2/3", 0.1001], ["Zn", "2b", "1/3", "2/3", 0.4001], ["Zn", "2b", "1/3", "2/3", 0.8001], ["S", "2a", 0, 0, 0.0749], ["S", "2a", 0, 0, 0.2751], ["S", "2b", "1/3", "2/3", 0.1752], ["S", "2b", "1/3", "2/3", 0.475], ["S", "2b", "1/3", "2/3", 0.8751]], "relaxed_in": "r²SCAN", "starting_structure": "a measured one from the Crystallography Open Database"}, "values": {"net_doping_per_cm3": [1e+18, 1e+19, 1e+20, 1e+21], "seebeck_coefficient_microvolt_per_K": {"300 K": [-287, -116, -31, null], "600 K": [-376, -189, -60, null], "900 K": [-431, -239, -87, null]}, "seebeck_coefficient_with_scattering_by_density_of_states_microvolt_per_K": {"300 K": [-242, -80, -13, null], "600 K": [-326, -142, -27, null], "900 K": [-376, -186, -43, null]}, "seebeck_coefficient_by_axis_microvolt_per_K": {"a": {"300 K": [-287, -116, -31, null], "600 K": [-377, -190, -61, null], "900 K": [-432, -241, -89, null]}, "c": {"300 K": [-287, null, null, null], "600 K": [null, null, null, null], "900 K": [null, null, null, null]}}, "conductivity_over_relaxation_time_1e18_per_ohm_m_s": {"300 K": [0.14, 1.3, 11, null], "600 K": [0.13, 1.3, 10, null], "900 K": [0.12, 1.2, 10, null]}, "conductivity_over_relaxation_time_by_axis_1e18_per_ohm_m_s": {"a": {"300 K": [0.14, 1.3, 11, null], "600 K": [0.13, 1.2, 10, null], "900 K": [0.12, 1.2, 10, null]}, "c": {"300 K": [0.14, 1.3, null, null], "600 K": [null, null, null, null], "900 K": [null, null, null, null]}}, "fermi_level_above_the_conduction_band_bottom_eV": {"300 K": [-0.02, 0.07, 0.34, null], "600 K": [-0.1, 0.05, 0.34, null], "900 K": [-0.2, 0.0, 0.32, null]}, "conductivity_mass_in_electron_masses": {"300 K": [0.21, 0.21, 0.27, null], "600 K": [0.22, 0.23, 0.27, null], "900 K": [0.23, 0.24, 0.28, null]}, "seebeck_mass_in_electron_masses": {"300 K": [0.2, 0.2, 0.22, null], "600 K": [0.2, 0.2, 0.22, null], "900 K": [0.21, 0.21, 0.22, null]}, "highest_power_factor_over_relaxation_time_1e10_W_per_m_K2_s": {"300 K": 1.8, "600 K": 4.8, "900 K": 8.5}, "doping_at_that_power_factor_per_cm3": {"300 K": 7e+18, "600 K": 2e+19, "900 K": 4e+19}, "seebeck_coefficient_at_that_power_factor_microvolt_per_K": {"300 K": -135, "600 K": -138, "900 K": -139}, "gap_of_these_bands_eV": 2.7}, "ground_state": {"method": "r²SCAN", "program": "dft", "energy_above_hull_meV_per_atom": 0, "magnetic_order": "none"}, "notes_on_the_results": {"notes": ["The bands have a gap of 2.70 eV, against a gap of 2.72 eV without spin–orbit coupling.", "The sums count the calculated bands' states within 1.2 eV of the band edges, with BoltzTraP2's limit on the Fermi function's argument (fd._FD_XMAX) set to 60. For the second set, our script finds the mean squared velocity at each energy in bins of 0.005 meV, on up to eight randomly shifted k-meshes.", "BoltzTraP2 interpolated the bands from 129 k-points that symmetry leaves distinct, and misses further points near the edges by about 3 meV. The crystal's lattice planes lie up to 31.1 Å apart, so each k-point near a band edge was put on a line of 16 across the zone, at right angles to those planes. As a check, the sums were repeated with lines of half as many, and with a Fourier series that is smoother from one line to the next, each time with other random shifts. That changes the given tables of Seebeck coefficients and conductivities by 5% or less, with a coefficient's size taken as at least 86 μV/K and at most 500. Any that it changes by over 5%, or doesn't give, is null, as is an axis's coefficient wherever its conductivity is. So is any mass or power factor that rests on one, or itself changes by over 10%, or whose best doping isn't settled.", "A Seebeck coefficient is also null where the Fermi level would lie over 0.5 eV beyond the gap, which wasn't calculated."]}, "run_times": {"this_property": ["r²SCAN+SOC single point with band energies, 4 runs (20 atoms, 36 k-points): from 19 s (bands at 10 k-points) to 4.8 min (bands at 93 k-points) on 16 vCPUs, summing to 6.2 min.", "BoltzTraP2, band interpolation and Boltzmann transport, 3 runs (20 atoms, 60 bands): from 57 s (77 irreducible k-points) to 3.2 min (129 irreducible k-points) on 4 vCPUs (AMD EPYC), summing to 6.8 min.", "Together these used 2.1 vCPU-hours."]}}